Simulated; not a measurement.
{"formula": "La5Pd2Ga", "space_group": "I4/mcm", "property": "plasma frequency and Fermi velocity", "method": {"name": "r²SCAN", "program": "The DFT code and BoltzTraP2 26.3.1", "known_error": "In our tests on 28 metals, its plasma frequencies missed the measured ones by 13% in the median and were mostly too high, most of all in the magnets Fe and FeSn, at 1.7 and 2.6 times the measured."}, "notes": ["BoltzTraP2 interpolated the bands from 6517 irreducible k-points. The sums over the Fermi surface are at 300 K, without spin–orbit coupling. The plasma frequency is Drude's, unscreened. All electrons are taken to have one mean free path λ, which isn't calculated. Correlations that make electrons heavier are left out."], "structure": {"cell": {"a": 8.162, "c": 13.677}, "sites": [["La", "4c", 0, 0, 0], ["La", "16l", 0.1622, 0.6622, 0.1451], ["Pd", "8h", 0.3702, 0.8702, 0], ["Ga", "4a", 0, 0, 0.25]], "relaxed_in": "r²SCAN", "starting_structure": "a calculated one from the Alexandria database"}, "values": {"plasma_frequency_eV": 1.64, "rms_fermi_velocity_1e5_m_per_s": 2.34, "resistivity_times_mean_free_path_1e-16_ohm_m2": 47.8, "lowest_plasma_frequency_eV": 1.52, "highest_plasma_frequency_eV": 1.7, "resistivity_times_mean_free_path_along_best_axis_1e-16_ohm_m2": 45.8, "resistivity_times_mean_free_path_along_worst_axis_1e-16_ohm_m2": 52.5}, "ground_state": {"method": "r²SCAN", "program": "dft", "energy_above_hull_meV_per_atom": 27, "magnetic_order": "none"}, "notes_on_the_results": {"notes": ["The plasma frequency is 1.70 eV in the ab plane and 1.52 along c, with a root mean square of 1.64. On their own k-mesh, these sums have 0.54 states per eV and atom at the Fermi level.", "The resistivity times λ is 45.8 × 10⁻¹⁶ Ω m² in the ab plane and 52.5 along c, with a harmonic mean of 47.8."]}, "run_times": {"this_property": ["r²SCAN single point with band energies, 21 runs (16 atoms, 5×5×5 k-mesh): from 9 s (bands at 27 k-points) to 1.9 min (bands at 931 k-points) on 16 vCPUs (AMD EPYC), summing to 22 min.", "BoltzTraP2, band interpolation and Boltzmann transport, 6 runs (16 atoms, 13 bands): from 2 s (59 irreducible k-points) to 56 s (2,326 irreducible k-points) on 4 vCPUs (AMD EPYC), summing to 81 s.", "BoltzTraP2, band interpolation and Boltzmann transport (16 atoms, 13 bands, 6,517 irreducible k-points): 4.1 min on 32 vCPUs (AMD EPYC).", "Together these used 8.1 vCPU-hours."]}}